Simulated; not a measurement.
{"material": "amorphous Ge₄₆S₅₄", "nominal_atomic_percent": {"Ge": 46.0, "S": 54.0}, "how_its_cells_were_made": "A learned potential (a NEP) cooled 6 melts of about 100 atoms (starting temperature 1200 K) at 0.7 K/ps, under 0.3 GPa, and another, PET-MAD, annealed them. VASP, in r²SCAN+rVV10 without spin, then relaxed each glass's atoms and volume at 0 K. The melts were cooled under a load, which was chosen to bring six trial glasses near their measured densities. So fast a quench leaves more disorder than a real glass has, and the composition may really crystallise or unmix.", "cell": "Number 1 of 6. One cell's values scatter about the glass's.", "atoms_in_the_cell": {"Ge": 46, "S": 54}, "structure": {"method": "A learned potential's quench, last relaxed in r²SCAN+rVV10 by our DFT code.", "cubic_cell_side_angstrom": 13.32, "positions_angstrom": {"Ge": [[6.87, 1.85, 9.73], [5.6, 8.88, 12.13], [9.58, 11.57, 10.67], [6.62, 11.61, 0.66], [12.7, 4.03, 7.34], [12.75, 6.35, 6.27], [11.53, 9.93, 10.01], [10.67, 7.74, 11.11], [4.44, 4.37, 3.86], [3.26, 11.79, 8.82], [2.04, 9.38, 13.2], [6.78, 8.78, 8.56], [12.33, 5.61, 0.4], [2.81, 11.81, 2.86], [8.31, 4.69, 9.63], [5.22, 7.03, 9.38], [10.5, 1.03, 8.45], [7.66, 3.8, 3.1], [1.26, 2.38, 11.28], [8.8, 7.67, 7.42], [0.51, 12.61, 3.7], [4.31, 0.14, 5.96], [7.16, 5.93, 13.28], [4.38, 3.49, 10.26], [1.37, 9.29, 7.43], [11.86, 3.77, 11.15], [3.16, 13.02, 0.42], [8.94, 11.36, 13.1], [11.77, 12.74, 5.39], [4.53, 10.2, 4.06], [4.83, 10.21, 7.71], [5.76, 3.41, 5.74], [12.46, 2.33, 4.33], [7.62, 11.86, 9.03], [3.66, 3.49, 0.18], [9.26, 7.51, 13.13], [12.52, 11.4, 13.27], [11.35, 9.53, 6.05], [6.58, 6.61, 4.96], [3.86, 13.1, 10.97], [6.79, 13.2, 3.53], [13.12, 8.98, 2.4], [0.9, 5.15, 3.37], [8.47, 1.26, 0.58], [1.83, 6.27, 9.77], [8.7, 1.86, 11.47]], "S": [[8.33, 0.65, 7.97], [0.19, 1.31, 2.71], [9.77, 12.91, 1.26], [1.52, 11.68, 12.68], [10.57, 1.25, 4.78], [0.82, 4.21, 8.98], [4.81, 10.84, 12.9], [10.23, 11.1, 4.94], [9.22, 3.04, 1.73], [10.61, 6.52, 1.41], [9.54, 9.53, 0.91], [6.57, 5.25, 6.78], [6.33, 0.56, 1.15], [0.15, 10.15, 5.75], [5.35, 2.57, 12.18], [5.68, 3.75, 2.08], [6.56, 10.86, 2.77], [12.32, 3.44, 0.13], [7.39, 9.26, 10.83], [12.95, 9.05, 13.27], [10.63, 0.57, 10.76], [2.43, 12.76, 6.85], [10.21, 9.64, 8.01], [4.47, 0.73, 3.85], [7.64, 2.53, 4.93], [5.67, 11.6, 5.99], [9.37, 4.03, 11.68], [6.44, 5.68, 10.85], [12.09, 4.42, 3.61], [2.9, 1.53, 9.79], [12.45, 6.21, 11.55], [12.0, 12.91, 7.71], [1.44, 10.51, 9.26], [2.48, 4.47, 11.6], [6.29, 13.07, 10.64], [12.44, 11.33, 2.34], [4.54, 6.58, 4.01], [1.32, 6.52, 5.07], [3.94, 8.27, 10.79], [5.72, 7.63, 0.6], [0.05, 7.57, 8.1], [2.02, 1.7, 0.19], [2.44, 3.5, 3.39], [4.89, 1.95, 7.2], [3.36, 8.87, 6.52], [9.86, 6.48, 9.37], [0.46, 2.52, 6.11], [3.66, 5.84, 8.36], [10.64, 3.24, 7.96], [2.17, 9.55, 2.29], [11.04, 7.46, 5.24], [8.2, 5.92, 3.53], [0.98, 6.22, 1.4], [7.09, 8.62, 5.49]]}}, "density": {"method": "The volume that VASP's r²SCAN+rVV10 gave after the learned potential's quench.", "known_error": "It was about 4% under the measured density in 32 chalcogenide glasses and films.", "g_per_cm3": 3.56}, "thermal_conductivity": {"method": "Calculated by the harmonic theory of Allen and Feldman, in r²SCAN+rVV10 without spin, by our plane-wave PAW DFT code. That relaxed the cell's atoms again at its volume, to 0.003 eV/Å, and found its force constants by perturbation theory, at 300 eV and Γ. They were interpolated to 4×4×4 wavevectors. The long-ranged forces of the Born charges are left out in this cell, and the levels there are smeared by 0.05 eV. A mode's diffusivity sums its couplings to the others by the heat flux, and we gave that sum's delta function a Gaussian's standard deviation of 0.58 meV, which is four spacings of the lower half of the modes. The modes have Bose–Einstein statistics, and the structure is frozen at every temperature. Anharmonicity, the long free paths of sound waves, any electrons' heat and a film's interfaces are left out.", "known_error": "It usually reads low, and it failed its check on changes. For about 35 chalcogenide glasses and films at room temperature, it gave a median of about 0.75 of the measured value, and 0.6 to 1.15 for eight in ten. Most bulk selenides read about 0.7, as did Ge₂Sb₂Te₅, the best-measured film, while one laboratory's films and two Te-rich glasses mostly read high. It followed the changes among bulk Ge–Ga–Se glasses, but among like tellurides it did worse than assuming none. Other temperatures are unchecked, and many such glasses soften or crystallise below 600 K.", "at_300_k_w_per_m_k": 0.247, "along_x_y_and_z_at_300_k_w_per_m_k": [0.215, 0.286, 0.239], "by_temperature_w_per_m_k": {"100 K": 0.201, "150 K": 0.225, "200 K": 0.236, "250 K": 0.243, "300 K": 0.247, "400 K": 0.251, "500 K": 0.252, "600 K": 0.254}, "notes_on_the_results": {"cautions": ["Its response to a field was very uneven, or off by over 10% by the program's estimate, so it was run again without the field."]}}, "run_times": ["r²SCAN+rVV10 relaxation, perturbation theory with a field and Allen–Feldman sums in our DFT code (100 atoms): 595 s on 16 vCPUs (AMD EPYC).", "r²SCAN+rVV10 relaxation, perturbation theory and Allen–Feldman sums in our DFT code (100 atoms): 509 s on 16 vCPUs (AMD EPYC)."]}